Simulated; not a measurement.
{"formula": "Cs3PbCd2F9", "space_group": "P-3m1", "property": "spin–orbit splittings at the band edges", "method": {"name": "r²SCAN with spin–orbit coupling", "program": "dft", "known_error": "In our tests on 11 semiconductors with no atom heavier than tellurium, r²SCAN's split-off energies were typically 5% under the measured ones (in Carrier and Wei, arXiv:cond-mat/0403409), while its gaps are usually too narrow, and its spin splittings have had only one test against measurement (Sakano et al., arXiv:1205.3005)."}, "notes": ["The bands, and so the gap, were made self-consistent with spin–orbit coupling, with no atom moved.", "The crystal has an inversion, which with time reversal keeps every level twofold, so no band's spins are split.", "The remaining notes are on the crystal's structure and ground state.", "Without spin–orbit coupling, the gap in r²SCAN of a halide of Tl or Pb is typically about 10% too narrow.", "With spin–orbit coupling a gap in r²SCAN is usually too narrow, so it needn't be nearer the real one than the gap without."], "values": {"r²SCAN_gap_without_the_coupling_eV": 3.92, "r²SCAN_gap_with_the_coupling_eV": 3.76, "valence_top_at": "H", "conduction_bottom_at": "A", "valence_spin_splitting_meV": 0, "valence_spin_splitting_coefficient_α_eV_Å": 0, "conduction_spin_splitting_meV": 0, "conduction_spin_splitting_coefficient_α_eV_Å": 0}, "structure": {"cell": {"a": 6.482, "c": 7.969}, "sites": [["Cs", "1a", 0, 0, 0], ["Cs", "2d", "1/3", "2/3", 0.3287], ["Pb", "1b", 0, 0, 0.5], ["Cd", "2d", "1/3", "2/3", 0.8444], ["F", "3e", 0.5, 0, 0], ["F", "6i", 0.1739, 0.8261, 0.679]], "relaxed_in": "r²SCAN", "starting_structure": "a calculated one from the Alexandria database"}, "ground_state": {"method": "r²SCAN", "program": "dft", "energy_above_hull_meV_per_atom": 1, "magnetic_order": "none"}, "notes_on_the_results": {"notes": ["Without the coupling, neither edge is a threefold level that lies clear of the other bands, so no split-off energy is given."]}, "run_times": {"this_property": ["r²SCAN+SOC single point with band energies (15 atoms, 36 k-points, with a search for the band edges over many further k-points): 8 s on 16 vCPUs (AMD EPYC)."]}}